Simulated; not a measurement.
{"formula": "Pr4NS3Cl3", "space_group": "P6_3mc", "property": "lattice thermal conductivity", "of": {"temperature_K": 300}, "method": {"name": "the phonons' Boltzmann equation with three-phonon, four-phonon and isotope scattering, and wave-like tunnelling between branches, on forces from r²SCAN", "program": "Our DFT code, phono3py 4.13 and FourPhonon 1.3, with our own scripts for the force constants", "known_error": "In our test of r²SCAN near 300 K on 7 crystals with such strongly damped phonons, it was typically a factor of 1.4 from the measured value, and mostly too low."}, "notes": ["The conductivity is a mean over directions, for the perfect lattice as it is at 0 K, whether or not that survives to this temperature.", "The force constants were fitted to the forces in 64 randomly displaced supercells, with Born charges found by perturbation theory in our DFT code with r²SCAN.", "The strongest bonds set the cubic forces' share, which says little of a loosely held atom.", "The carriers' medians are weighted by the heat that each mode carries, and that of the free path needn't be the product of the other two. These medians follow whichever modes still carry the heat, so more scattering can raise them.", "Branches are counted from the lowest at each wavevector.", "The phonons' mesh has 225 wavevectors, and a listed mode's share of the heat is that of all its equivalent wavevectors together. The modes nearest Γ also stand for the longer waves that the mesh misses, so their shares, and those of the lowest frequencies, depend on the mesh. The four-phonon rates are sampled at random, so the lifetime and share of a mode that is scattered mostly that way can be far off.", "Tunnelling between branches is in the conductivity, and is left out of the shares of the heat and of the medians.", "The 4f levels of Pr, which scatter phonons and hold heat in a real crystal, are left out.", "An element's sites are numbered in the order in which the structure lists them.", "Wavevectors q are in the reciprocal axes of the conventional cell.", "Our tests of these vibrations against measurement had no crystal with a partly filled 4f shell in the core.", "The remaining notes are on the crystal's structure and ground state.", "Pr is calculated as trivalent, with its 4f electrons held in the core, so their moment and levels are left out. Its PAW file is pslibrary's, regenerated with an added f projector that was set by agreement with VASP.", "The gap in r²SCAN is usually too narrow, but the 4f levels that are left out, above all Pr's and Tb's, can really lie inside a wide gap, and make the real one narrower still."], "caution": "Some of these results are doubtful; see the notes after them.", "structure": {"cell": {"a": 9.407, "c": 6.938}, "sites": [["Pr", "2b", "1/3", "2/3", 0], ["Pr", "6c", 0.2014, 0.7986, 0.4639], ["N", "2b", "1/3", "2/3", 0.3438], ["S", "6c", 0.4682, 0.5318, 0.743], ["Cl", "6c", 0.1312, 0.8688, 0.0729]], "relaxed_in": "r²SCAN", "starting_structure": "a measured one from the Crystallography Open Database"}, "values": {"conductivity_W_per_m_K": 0.64, "conductivity_by_axis_W_per_m_K": {"a": 0.5, "b": 0.5, "c": 0.9}, "isotopically_pure_conductivity_W_per_m_K": 0.64, "conductivity_in_100_nm_grains_W_per_m_K": 0.56, "conductivity_by_axis_within_one_100_nm_grain_W_per_m_K": {"a": 0.48, "b": 0.48, "c": 0.73}, "frequency_below_which_heat_is_carried_in_100_nm_grains_cm-1": {"50%": 84, "90%": 254}, "percent_of_heat_by_the_lowest_three_branches_in_100_nm_grains": 36, "lattice_thermal_diffusivity_mm2_per_s": 0.4, "isochoric_heat_capacity_MJ_per_m3_K": 1.58, "heat_carriers": {"median_free_path_nm": 2.4, "median_speed_km_per_s": 1.6, "median_lifetime_ps": 1.8, "percent_of_heat_capacity_that_carries_half_the_heat": 1.3}, "frequency_below_which_heat_is_carried_cm-1": {"50%": 49, "90%": 243}, "percent_of_heat_by_frequency_cm-1": {"0 to 50": 50, "50 to 100": 13, "100 to 150": 16, "150 to 200": 7, "200 to 250": 5, "250 to 300": 6, "over 300": 4}, "percent_of_heat_by_branch": {"1": 14, "2": 11, "3": 22, "4": 2, "5": 3, "6": 1, "7 to 66": 47}, "modes_that_carry_the_most_heat": [{"branch": 3, "at": "q = (0, 0, 1/9)", "equivalent_wavevectors": 2, "frequency_cm-1": 26, "speed_km_per_s": 4.8, "lifetime_ps": 34, "percent_of_heat": 18.0}, {"branch": 1, "at": "q = (1/5, 0, 0)", "equivalent_wavevectors": 6, "frequency_cm-1": 15, "speed_km_per_s": 1.8, "lifetime_ps": 21, "percent_of_heat": 7.5}, {"branch": 2, "at": "q = (1/5, 0, 1/9)", "equivalent_wavevectors": 12, "frequency_cm-1": 24, "speed_km_per_s": 2.4, "lifetime_ps": 3.2, "percent_of_heat": 3.4}, {"branch": 2, "at": "q = (1/5, 0, 0)", "equivalent_wavevectors": 6, "frequency_cm-1": 15, "speed_km_per_s": 1.6, "lifetime_ps": 10, "percent_of_heat": 2.9}, {"branch": 2, "at": "q = (0, 0, 1/9)", "equivalent_wavevectors": 2, "frequency_cm-1": 10, "speed_km_per_s": 1.8, "lifetime_ps": 34, "percent_of_heat": 2.5}, {"branch": 1, "at": "q = (0, 0, 1/9)", "equivalent_wavevectors": 2, "frequency_cm-1": 10, "speed_km_per_s": 1.8, "lifetime_ps": 34, "percent_of_heat": 2.5}, {"branch": 1, "at": "q = (1/5, 0, 1/9)", "equivalent_wavevectors": 12, "frequency_cm-1": 18, "speed_km_per_s": 1.5, "lifetime_ps": 4.4, "percent_of_heat": 1.9}, {"branch": 3, "at": "q = (1/5, 0, 0)", "equivalent_wavevectors": 6, "frequency_cm-1": 34, "speed_km_per_s": 3.2, "lifetime_ps": 1.6, "percent_of_heat": 1.9}], "heat_capacity_weighted_anharmonic_linewidth_percent_of_frequency": 6.3, "cubic_forces_at_classical_thermal_displacements_percent_of_harmonic": 16, "four_phonon_percent_of_heat_carrying_phonons_scattering": 28, "tunnelling_percent_of_conductivity": 40}, "ground_state": {"method": "r²SCAN", "program": "our DFT code", "energy_above_hull_meV_per_atom": 0, "magnetic_order_without_4f_moments": "none"}, "notes_on_the_results": {"notes": ["The conductivity would be 37% higher without four-phonon scattering, and unchanged in the relaxation-time approximation.", "Our own correction for the longest sound waves, which phono3py's mesh samples poorly, gives 7% of the conductivity.", "The grains' walls are taken to scatter every phonon. The conductivity in grains includes 0.25 W/(m K) of tunnelling, which was calculated again with the walls' scattering added to the modes' widths. The values by axis within one grain include tunnelling.", "Tunnelling isn't calculated again for the mean values without four-phonon scattering and with one isotope of each element, but is held at 0.25 W/(m K).", "By the fitted force constants, the lowest optical mode at Γ is 36 cm⁻¹, moving the atoms mostly perpendicular to c, with 83% of its kinetic energy on Pr (77% on Pr1) and 16% on S; and the lowest mode of the waves that double the cell, at M, is 26 cm⁻¹, moving the atoms mostly perpendicular to c, with 78% of its kinetic energy on Pr (62% on Pr1 and 17% on Pr2) and 17% on S. Under 40 cm⁻¹ the fit can be off by tens of cm⁻¹, and can hide a weak instability. A mode can be low because its atoms are heavy, so these shares needn't show which atom is held most loosely.", "At 300 K its phonons are strongly damped. Heat then also shifts their frequencies, which is left out, and can change the value by a third or more.", "A separate calculation of its harmonic spectrum, by frozen waves, found no imaginary mode at its own wavevectors."]}, "run_times": {"this_property": ["Drawing of randomly displaced supercells: 1 s on 4 vCPUs (AMD EPYC).", "Our DFT code, r²SCAN single point, 50 runs: from 13 s (110 atoms, 1 k-point) to 40 s (110 atoms, 4 k-points) on 16 vCPUs (AMD EPYC), summing to 16 min.", "Our DFT code, r²SCAN single point, 18 runs: from 29 s (66 atoms, 2 k-points) to 35 s (88 atoms, 1 k-point) on 4 vCPUs (AMD EPYC), summing to 9.6 min.", "Our DFT code, r²SCAN DFPT permittivity and Born charges with their ground state (22 atoms, 36 k-points, 6×6×6 k-mesh for the field's response in a reduced basis): 4.9 min on 16 vCPUs (AMD EPYC).", "phono3py and FourPhonon, phonon Boltzmann transport with three-phonon scattering and randomly sampled four-phonon processes, after a fit of force constants to given forces (22 atoms, 225 three-phonon q-points): 2.2 min on 16 vCPUs (AMD EPYC).", "Together these used 6.8 vCPU-hours."]}}